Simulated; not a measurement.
{"formula": "C6H6CuN5", "space_group": "Pmmn", "property": "infrared spectrum", "method": {"name": "r²SCAN+rVV10, from the harmonic vibrations at Γ and the Born charges, with the response to a field in r²SCAN", "program": "dft", "known_error": "In our tests of r²SCAN on 200 measured infrared and Raman lines of 41 crystals, half of the frequencies were within 1.6% and nine in ten within 7%, soft ones worst, but no intensity was compared with a measurement."}, "notes": ["By symmetry, the optical modes are 17Ag + 9B1g + 13B2g + 15B3g, seen in Raman spectra alone; 16B1u + 14B2u + 12B3u, seen in infrared spectra alone; and 9Au, seen in neither.", "Only a few kinds of bond are examined in naming a mode's motion, so it may also stretch others.", "The lines are at their harmonic, transverse frequencies. Stability away from Γ wasn't calculated. Intensities are areas, averaged over directions and for a mole of the formula as it's written. A relative one has the largest as 100, and is null where symmetry forbids the line. Brackets give the direction of the field that is absorbed. Only the main shares of the kinetic energy are given.", "Harmonic stretches of bonds to H lie several per cent above the real ones.", "The remaining notes are on the crystal's structure and ground state.", "The gap in r²SCAN+rVV10 is typically 20 to 30% too narrow, by our tests."], "caution": "Some of these results are doubtful; see the notes after them.", "values": {"infrared_active_lines": 42, "strongest_line_cm-1": 2254, "its_intensity_km_per_mol": 2225, "total_intensity_km_per_mol": 3576, "highest_polar_longitudinal_frequency_cm-1": 3107, "lines": [{"frequency_cm-1": 24, "symmetry": "B2g", "relative_intensity": null, "raman_active": true, "kinetic_energy": "Cu 44%, N 38%, C 17%"}, {"frequency_cm-1": 38, "symmetry": "Au", "relative_intensity": null, "raman_active": false, "kinetic_energy": "C 65%, N 22%", "motion": "shifts C₂H₃N groups"}, {"frequency_cm-1": 38, "symmetry": "B3g", "relative_intensity": null, "raman_active": true, "kinetic_energy": "N 36%, Cu 31%, C 30%"}, {"frequency_cm-1": 41, "symmetry": "B1g", "relative_intensity": null, "raman_active": true, "kinetic_energy": "N 46%, C 37%, H 17%", "motion": "shifts C₂H₃N groups"}, {"frequency_cm-1": 60, "symmetry": "B3u (∥ a)", "relative_intensity": 1, "raman_active": false, "kinetic_energy": "C 58%, Cu 19%, H 17%"}, {"frequency_cm-1": 67, "symmetry": "B2u (∥ b)", "relative_intensity": 0, "raman_active": false, "kinetic_energy": "N 52%, C 29%, Cu 17%", "motion": "shifts C₂H₃N groups"}, {"frequency_cm-1": 76, "symmetry": "Ag", "relative_intensity": null, "raman_active": true, "kinetic_energy": "Cu 44%, N 30%, C 25%"}, {"frequency_cm-1": 79, "symmetry": "B3g", "relative_intensity": null, "raman_active": true, "kinetic_energy": "N 37%, Cu 32%, C 29%"}, {"frequency_cm-1": 79, "symmetry": "B2g", "relative_intensity": null, "raman_active": true, "kinetic_energy": "C 68%, H 16%", "motion": "shifts C₂H₃N groups"}, {"frequency_cm-1": 91, "symmetry": "Au", "relative_intensity": null, "raman_active": false, "kinetic_energy": "N 48%, H 26%, C 26%"}, {"frequency_cm-1": 96, "symmetry": "B2g", "relative_intensity": null, "raman_active": true, "kinetic_energy": "N 59%, C 26%, H 15%"}, {"frequency_cm-1": 98, "symmetry": "B1g", "relative_intensity": null, "raman_active": true, "kinetic_energy": "C 56%, H 23%, N 21%", "motion": "turns C₂H₃N groups"}, {"frequency_cm-1": 106, "symmetry": "B1g", "relative_intensity": null, "raman_active": true, "kinetic_energy": "H 85%", "motion": "turns C₂H₃N groups"}, {"frequency_cm-1": 106, "symmetry": "B2u (∥ b)", "relative_intensity": 0, "raman_active": false, "kinetic_energy": "N 53%, C 28%, Cu 19%", "motion": "shifts C₂N₃ groups"}, {"frequency_cm-1": 107, "symmetry": "B3u (∥ a)", "relative_intensity": 0, "raman_active": false, "kinetic_energy": "N 79%, C 20%"}, {"frequency_cm-1": 113, "symmetry": "B3g", "relative_intensity": null, "raman_active": true, "kinetic_energy": "N 62%, C 34%"}, {"frequency_cm-1": 117, "symmetry": "Ag", "relative_intensity": null, "raman_active": true, "kinetic_energy": "C 74%", "motion": "shifts C₂H₃N groups"}, {"frequency_cm-1": 119, "symmetry": "Au", "relative_intensity": null, "raman_active": false, "kinetic_energy": "H 81%", "motion": "turns C₂H₃N groups"}, {"frequency_cm-1": 131, "symmetry": "B1u (∥ c)", "relative_intensity": 0, "raman_active": false, "kinetic_energy": "C 65%", "motion": "shifts C₂H₃N groups"}, {"frequency_cm-1": 132, "symmetry": "B2g", "relative_intensity": null, "raman_active": true, "kinetic_energy": "H 89%", "motion": "turns C₂H₃N groups"}, {"frequency_cm-1": 134, "symmetry": "B3g", "relative_intensity": null, "raman_active": true, "kinetic_energy": "N 66%, Cu 15%"}, {"frequency_cm-1": 140, "symmetry": "B3u (∥ a)", "relative_intensity": 0, "raman_active": false, "kinetic_energy": "H 99%", "motion": "turns C₂H₃N groups"}, {"frequency_cm-1": 144, "symmetry": "B2u (∥ b)", "relative_intensity": 0, "raman_active": false, "kinetic_energy": "N 79%, Cu 18%", "motion": "turns C₂N₃ groups"}, {"frequency_cm-1": 153, "symmetry": "B1g", "relative_intensity": null, "raman_active": true, "kinetic_energy": "N 75%, C 23%"}, {"frequency_cm-1": 156, "symmetry": "Au", "relative_intensity": null, "raman_active": false, "kinetic_energy": "N 69%, C 23%"}, {"frequency_cm-1": 157, "symmetry": "B2u (∥ b)", "relative_intensity": 1, "raman_active": false, "kinetic_energy": "C 57%, H 22%, N 21%", "motion": "turns C₂H₃N groups"}, {"frequency_cm-1": 160, "symmetry": "B3g", "relative_intensity": null, "raman_active": true, "kinetic_energy": "C 43%, N 40%, H 16%", "motion": "turns C₂H₃N groups"}, {"frequency_cm-1": 165, "symmetry": "B2g", "relative_intensity": null, "raman_active": true, "kinetic_energy": "N 50%, Cu 28%, C 17%"}, {"frequency_cm-1": 169, "symmetry": "B3u (∥ a)", "relative_intensity": 2, "raman_active": false, "kinetic_energy": "N 46%, Cu 28%, C 19%"}, {"frequency_cm-1": 185, "symmetry": "Ag", "relative_intensity": null, "raman_active": true, "kinetic_energy": "N 50%, Cu 32%, C 17%"}, {"frequency_cm-1": 188, "symmetry": "B1u (∥ c)", "relative_intensity": 1, "raman_active": false, "kinetic_energy": "N 40%, C 26%, Cu 24%"}, {"frequency_cm-1": 192, "symmetry": "Ag", "relative_intensity": null, "raman_active": true, "kinetic_energy": "N 45%, C 36%", "motion": "turns C₂H₃N groups"}, {"frequency_cm-1": 193, "symmetry": "B1u (∥ c)", "relative_intensity": 0, "raman_active": false, "kinetic_energy": "N 57%, C 26%"}, {"frequency_cm-1": 238, "symmetry": "Ag", "relative_intensity": null, "raman_active": true, "kinetic_energy": "N 70%, C 28%", "motion": "bends C₂N₃ groups"}, {"frequency_cm-1": 245, "symmetry": "B3g", "relative_intensity": null, "raman_active": true, "kinetic_energy": "C 46%, N 30%, Cu 18%", "motion": "shifts C₂H₃N groups"}, {"frequency_cm-1": 249, "symmetry": "B1u (∥ c)", "relative_intensity": 0, "raman_active": false, "kinetic_energy": "N 69%, C 26%", "motion": "bends C₂N₃ groups"}, {"frequency_cm-1": 251, "symmetry": "B2u (∥ b)", "relative_intensity": 0, "raman_active": false, "kinetic_energy": "C 46%, N 33%, Cu 15%", "motion": "shifts C₂H₃N groups"}, {"frequency_cm-1": 283, "symmetry": "B3u (∥ a)", "relative_intensity": 0, "raman_active": false, "kinetic_energy": "N 50%, C 25%, Cu 23%"}, {"frequency_cm-1": 283, "symmetry": "B2g", "relative_intensity": null, "raman_active": true, "kinetic_energy": "N 51%, C 25%, Cu 23%"}, {"frequency_cm-1": 284, "symmetry": "B1u (∥ c)", "relative_intensity": 0, "raman_active": false, "kinetic_energy": "C 41%, N 37%", "motion": "shifts C₂H₃N groups"}, {"frequency_cm-1": 287, "symmetry": "Ag", "relative_intensity": null, "raman_active": true, "kinetic_energy": "C 38%, N 38%, Cu 17%"}, {"frequency_cm-1": 385, "symmetry": "B2u (∥ b)", "relative_intensity": 0, "raman_active": false, "kinetic_energy": "C 57%, N 22%, H 21%", "motion": "bends C₂H₃N groups"}, {"frequency_cm-1": 386, "symmetry": "B3g", "relative_intensity": null, "raman_active": true, "kinetic_energy": "C 57%, N 22%, H 21%", "motion": "bends C₂H₃N groups"}, {"frequency_cm-1": 395, "symmetry": "B1g", "relative_intensity": null, "raman_active": true, "kinetic_energy": "C 54%, N 27%, H 18%", "motion": "bends C₂H₃N groups"}, {"frequency_cm-1": 397, "symmetry": "Au", "relative_intensity": null, "raman_active": false, "kinetic_energy": "C 55%, N 27%, H 18%", "motion": "bends C₂H₃N groups"}, {"frequency_cm-1": 400, "symmetry": "B2g", "relative_intensity": null, "raman_active": true, "kinetic_energy": "C 52%, N 31%, H 17%", "motion": "bends C₂H₃N groups"}, {"frequency_cm-1": 402, "symmetry": "B3u (∥ a)", "relative_intensity": 0, "raman_active": false, "kinetic_energy": "C 52%, N 30%, H 17%", "motion": "bends C₂H₃N groups"}, {"frequency_cm-1": 407, "symmetry": "B1u (∥ c)", "relative_intensity": 0, "raman_active": false, "kinetic_energy": "C 44%, N 40%, H 16%", "motion": "bends C₂H₃N groups"}, {"frequency_cm-1": 407, "symmetry": "Ag", "relative_intensity": null, "raman_active": true, "kinetic_energy": "C 44%, N 39%, H 17%", "motion": "bends C₂H₃N groups"}, {"frequency_cm-1": 493, "symmetry": "B2g", "relative_intensity": null, "raman_active": true, "kinetic_energy": "C 80%, N 20%", "motion": "bends C₂N₃ groups"}, {"frequency_cm-1": 493, "symmetry": "B3u (∥ a)", "relative_intensity": 1, "raman_active": false, "kinetic_energy": "C 80%, N 20%", "motion": "bends C₂N₃ groups"}, {"frequency_cm-1": 504, "symmetry": "B2u (∥ b)", "relative_intensity": 2, "raman_active": false, "kinetic_energy": "C 62%, N 38%", "motion": "bends C₂N₃ groups"}, {"frequency_cm-1": 507, "symmetry": "B3g", "relative_intensity": null, "raman_active": true, "kinetic_energy": "C 61%, N 39%", "motion": "bends C₂N₃ groups"}, {"frequency_cm-1": 513, "symmetry": "Au", "relative_intensity": null, "raman_active": false, "kinetic_energy": "C 82%, N 18%", "motion": "bends C₂N₃ groups"}, {"frequency_cm-1": 514, "symmetry": "B1g", "relative_intensity": null, "raman_active": true, "kinetic_energy": "C 81%, N 18%", "motion": "bends C₂N₃ groups"}, {"frequency_cm-1": 669, "symmetry": "B1u (∥ c)", "relative_intensity": 0, "raman_active": false, "kinetic_energy": "C 71%, N 29%", "motion": "bends C₂N₃ groups"}, {"frequency_cm-1": 669, "symmetry": "Ag", "relative_intensity": null, "raman_active": true, "kinetic_energy": "C 71%, N 29%", "motion": "bends C₂N₃ groups"}, {"frequency_cm-1": 959, "symmetry": "B2u (∥ b)", "relative_intensity": 0, "raman_active": false, "kinetic_energy": "C 55%, N 30%", "motion": "stretches C–C"}, {"frequency_cm-1": 959, "symmetry": "B3g", "relative_intensity": null, "raman_active": true, "kinetic_energy": "C 55%, N 30%, H 15%", "motion": "stretches C–C"}, {"frequency_cm-1": 960, "symmetry": "Ag", "relative_intensity": null, "raman_active": true, "kinetic_energy": "C 51%, N 35%", "motion": "stretches C–C"}, {"frequency_cm-1": 962, "symmetry": "B1u (∥ c)", "relative_intensity": 0, "raman_active": false, "kinetic_energy": "C 53%, N 32%", "motion": "stretches C–C"}, {"frequency_cm-1": 981, "symmetry": "Ag", "relative_intensity": null, "raman_active": true, "kinetic_energy": "N 75%, C 21%", "motion": "stretches C–N symmetrically"}, {"frequency_cm-1": 983, "symmetry": "B1u (∥ c)", "relative_intensity": 3, "raman_active": false, "kinetic_energy": "N 79%, C 19%", "motion": "stretches C–N symmetrically"}, {"frequency_cm-1": 1030, "symmetry": "B3g", "relative_intensity": null, "raman_active": true, "kinetic_energy": "H 66%, C 33%", "motion": "bends C₂H₃N groups"}, {"frequency_cm-1": 1031, "symmetry": "B2u (∥ b)", "relative_intensity": 0, "raman_active": false, "kinetic_energy": "H 66%, C 33%", "motion": "bends C₂H₃N groups"}, {"frequency_cm-1": 1034, "symmetry": "Ag", "relative_intensity": null, "raman_active": true, "kinetic_energy": "H 64%, C 33%", "motion": "bends C₂H₃N groups"}, {"frequency_cm-1": 1035, "symmetry": "B1u (∥ c)", "relative_intensity": 1, "raman_active": false, "kinetic_energy": "H 65%, C 33%", "motion": "bends C₂H₃N groups"}, {"frequency_cm-1": 1044, "symmetry": "Au", "relative_intensity": null, "raman_active": false, "kinetic_energy": "H 67%, C 33%", "motion": "bends C₂H₃N groups"}, {"frequency_cm-1": 1046, "symmetry": "B1g", "relative_intensity": null, "raman_active": true, "kinetic_energy": "H 67%, C 33%", "motion": "bends C₂H₃N groups"}, {"frequency_cm-1": 1049, "symmetry": "B3u (∥ a)", "relative_intensity": 2, "raman_active": false, "kinetic_energy": "H 67%, C 33%", "motion": "bends C₂H₃N groups"}, {"frequency_cm-1": 1051, "symmetry": "B2g", "relative_intensity": null, "raman_active": true, "kinetic_energy": "H 67%, C 32%", "motion": "bends C₂H₃N groups"}, {"frequency_cm-1": 1374, "symmetry": "B2g", "relative_intensity": null, "raman_active": true, "kinetic_energy": "N 97%", "motion": "stretches C–N antisymmetrically"}, {"frequency_cm-1": 1374, "symmetry": "B3u (∥ a)", "relative_intensity": 26, "raman_active": false, "kinetic_energy": "N 98%", "motion": "stretches C–N antisymmetrically"}, {"frequency_cm-1": 1381, "symmetry": "B3g", "relative_intensity": null, "raman_active": true, "kinetic_energy": "H 80%, C 20%", "motion": "bends C₂H₃N groups"}, {"frequency_cm-1": 1382, "symmetry": "Ag", "relative_intensity": null, "raman_active": true, "kinetic_energy": "H 80%, C 20%", "motion": "bends C₂H₃N groups"}, {"frequency_cm-1": 1384, "symmetry": "B2u (∥ b)", "relative_intensity": 0, "raman_active": false, "kinetic_energy": "H 80%, C 20%", "motion": "bends C₂H₃N groups"}, {"frequency_cm-1": 1387, "symmetry": "B1u (∥ c)", "relative_intensity": 0, "raman_active": false, "kinetic_energy": "H 80%, C 20%", "motion": "bends C₂H₃N groups"}, {"frequency_cm-1": 1430, "symmetry": "B2u (∥ b)", "relative_intensity": 0, "raman_active": false, "kinetic_energy": "H 97%", "motion": "bends C₂H₃N groups"}, {"frequency_cm-1": 1431, "symmetry": "Au", "relative_intensity": null, "raman_active": false, "kinetic_energy": "H 97%", "motion": "bends C₂H₃N groups"}, {"frequency_cm-1": 1433, "symmetry": "B3u (∥ a)", "relative_intensity": 2, "raman_active": false, "kinetic_energy": "H 97%", "motion": "bends C₂H₃N groups"}, {"frequency_cm-1": 1437, "symmetry": "B3g", "relative_intensity": null, "raman_active": true, "kinetic_energy": "H 97%", "motion": "bends C₂H₃N groups"}, {"frequency_cm-1": 1440, "symmetry": "B1g", "relative_intensity": null, "raman_active": true, "kinetic_energy": "H 97%", "motion": "bends C₂H₃N groups"}, {"frequency_cm-1": 1444, "symmetry": "B2g", "relative_intensity": null, "raman_active": true, "kinetic_energy": "H 96%", "motion": "bends C₂H₃N groups"}, {"frequency_cm-1": 1446, "symmetry": "B1u (∥ c)", "relative_intensity": 0, "raman_active": false, "kinetic_energy": "H 97%", "motion": "bends C₂H₃N groups"}, {"frequency_cm-1": 1449, "symmetry": "Ag", "relative_intensity": null, "raman_active": true, "kinetic_energy": "H 97%", "motion": "bends C₂H₃N groups"}, {"frequency_cm-1": 2254, "symmetry": "B3u (∥ a)", "relative_intensity": 100, "raman_active": false, "kinetic_energy": "C 64%, N 36%", "motion": "stretches C–N"}, {"frequency_cm-1": 2256, "symmetry": "B2g", "relative_intensity": null, "raman_active": true, "kinetic_energy": "C 64%, N 36%", "motion": "stretches C–N"}, {"frequency_cm-1": 2294, "symmetry": "Ag", "relative_intensity": null, "raman_active": true, "kinetic_energy": "C 66%, N 34%", "motion": "stretches C–N"}, {"frequency_cm-1": 2295, "symmetry": "B1u (∥ c)", "relative_intensity": 3, "raman_active": false, "kinetic_energy": "C 66%, N 34%", "motion": "stretches C–N"}, {"frequency_cm-1": 2301, "symmetry": "B3g", "relative_intensity": null, "raman_active": true, "kinetic_energy": "C 62%, N 38%", "motion": "stretches C–N"}, {"frequency_cm-1": 2303, "symmetry": "B2u (∥ b)", "relative_intensity": 0, "raman_active": false, "kinetic_energy": "C 62%, N 38%", "motion": "stretches C–N"}, {"frequency_cm-1": 2310, "symmetry": "Ag", "relative_intensity": null, "raman_active": true, "kinetic_energy": "C 62%, N 38%", "motion": "stretches C–N"}, {"frequency_cm-1": 2313, "symmetry": "B1u (∥ c)", "relative_intensity": 0, "raman_active": false, "kinetic_energy": "C 62%, N 38%", "motion": "stretches C–N"}, {"frequency_cm-1": 3012, "symmetry": "B2u (∥ b)", "relative_intensity": 0, "raman_active": false, "kinetic_energy": "H 97%", "motion": "stretches C–H symmetrically"}, {"frequency_cm-1": 3012, "symmetry": "B3g", "relative_intensity": null, "raman_active": true, "kinetic_energy": "H 97%", "motion": "stretches C–H symmetrically"}, {"frequency_cm-1": 3013, "symmetry": "B1u (∥ c)", "relative_intensity": 4, "raman_active": false, "kinetic_energy": "H 97%", "motion": "stretches C–H symmetrically"}, {"frequency_cm-1": 3013, "symmetry": "Ag", "relative_intensity": null, "raman_active": true, "kinetic_energy": "H 97%", "motion": "stretches C–H symmetrically"}, {"frequency_cm-1": 3091, "symmetry": "B2u (∥ b)", "relative_intensity": 2, "raman_active": false, "kinetic_energy": "H 91%", "motion": "stretches C–H antisymmetrically"}, {"frequency_cm-1": 3091, "symmetry": "B3g", "relative_intensity": null, "raman_active": true, "kinetic_energy": "H 91%", "motion": "stretches C–H antisymmetrically"}, {"frequency_cm-1": 3092, "symmetry": "Ag", "relative_intensity": null, "raman_active": true, "kinetic_energy": "H 91%", "motion": "stretches C–H antisymmetrically"}, {"frequency_cm-1": 3093, "symmetry": "B1u (∥ c)", "relative_intensity": 0, "raman_active": false, "kinetic_energy": "H 91%", "motion": "stretches C–H antisymmetrically"}, {"frequency_cm-1": 3106, "symmetry": "Au", "relative_intensity": null, "raman_active": false, "kinetic_energy": "H 91%", "motion": "stretches C–H antisymmetrically"}, {"frequency_cm-1": 3106, "symmetry": "B3u (∥ a)", "relative_intensity": 2, "raman_active": false, "kinetic_energy": "H 91%", "motion": "stretches C–H antisymmetrically"}, {"frequency_cm-1": 3106, "symmetry": "B1g", "relative_intensity": null, "raman_active": true, "kinetic_energy": "H 91%", "motion": "stretches C–H antisymmetrically"}, {"frequency_cm-1": 3107, "symmetry": "B2g", "relative_intensity": null, "raman_active": true, "kinetic_energy": "H 91%", "motion": "stretches C–H antisymmetrically"}]}, "structure": {"origin_choice": 2, "cell": {"a": 7.444, "b": 10.168, "c": 5.455}, "sites": [["Cu", "2a", 0.25, 0.25, 0.1265], ["C", "4e", 0.25, 0.0363, 0.526], ["C", "4e", 0.25, 0.5452, 0.7416], ["C", "4f", 0.5994, 0.25, 0.8174], ["N", "2b", 0.25, 0.75, 0.3016], ["N", "4e", 0.25, 0.1029, 0.3545], ["N", "4f", 0.041, 0.25, 0.913], ["H", "4e", 0.25, 0.0177, 0.9043], ["H", "8g", 0.1303, 0.6073, 0.7431]], "relaxed_in": "r²SCAN+rVV10", "starting_structure": "a measured one from the Crystallography Open Database"}, "ground_state": {"method": "r²SCAN+rVV10", "program": "dft", "energy_above_hull_meV_per_atom": 281, "magnetic_order": "none"}, "notes_on_the_results": {"notes": ["The Born charges, as means over directions and each element's atoms, are 0.20 for Cu, 0.42 for C, −0.70 for N and 0.13 for H. A line's dipole needn't follow from the mean Born charges, since their principal values run from −0.32 to 3.16 for C and from −3.87 to 0.33 for N.", "The lowest vibration at Γ, at 24 cm⁻¹, is too near zero to tell whether the crystal would distort.", "The remaining notes are on the crystal's structure and ground state.", "Its volume ends 6% smaller than in the measured structure from which it began. The calculation leaves out thermal and zero-point expansion."]}, "run_times": {"this_property": ["r²SCAN+rVV10 finite-difference Γ-point phonons with their ground state (36 atoms, 24 k-points): 1.9 min on 16 vCPUs (AMD EPYC).", "r²SCAN DFPT permittivity and Born charges with their ground state (36 atoms, 24 k-points, further k-points of its own for the field's response): 18 s on 16 vCPUs (AMD EPYC).", "Together these used 35 vCPU-minutes."]}}